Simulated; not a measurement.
{"formula": "Ti2MnPt", "space_group": "P4/mmm", "property": "orbital make-up of the electronic states", "method": {"name": "r²SCAN, with Löwdin's projections of the states", "program": "our DFT code", "known_error": "In our tests on 61 crystals, our DFT code and VASP agreed within 0.05 eV on a centre and 1 point on a share nine times in ten, but another choice of orbitals often changes a share by 10 to 60% of itself, and typically moves a centre by 0.1 eV, or by 0.3 for an early metal's d and 0.7 for a metal's p."}, "notes": ["Our DFT code projects the states on free atoms' orbitals, made orthogonal by Löwdin's method, and our own script averages over energy, so counts and shares are approximate.", "A shell's centre is the mean energy of the middle 80% of its filled states, over all its element's atoms, and its marks are the means around their 10% and 90% points. Its count includes its share of the bonds, so a formally empty shell has one too.", "Energies are from the Fermi level, and states are counted down to −12 eV, or −17 for Ti 3d. A shell may have gaps between its marks, so its centre is a mean and needn't be a level. Weight in a distant band can pull a mark far out, and the centre too.", "Densities of states are of both spins, and are converged to about 5%, except beside narrow peaks and in dips. Those at the Fermi level are averaged over about 0.1 eV, so beside a steep edge they take in its tail.", "The rest of the states lies in shells that aren't named, such as most elements' outer s, or in no orbital, as between the atoms. Most metals' empty p shells aren't projected on, so their neighbours' counts and shares take in part of that weight.", "These states are calculated without spin–orbit coupling, which would split Pt 5d."], "caution": "The crystal's structure or ground state is in some doubt; see the notes after the results.", "values": {"filled_shells": {"Ti 3d": {"electrons_per_atom": 2.9, "centre_eV": -2.55, "lower_mark_eV": -5.2, "upper_mark_eV": -0.8}, "Mn 3d": {"electrons_per_atom": 6.0, "centre_eV": -1.85, "lower_mark_eV": -3.2, "upper_mark_eV": -1.1}, "Pt 5d": {"electrons_per_atom": 8.9, "centre_eV": -4.58, "lower_mark_eV": -5.8, "upper_mark_eV": -2.4}}, "states_at_the_fermi_level_per_eV_per_atom": 0.6, "mean_states_per_eV_per_atom_in_ranges_from_the_fermi_level": {"−1.5 to 0 eV": 0.67, "−0.3 to 0 eV": 0.48, "0 to 0.3 eV": 0.79, "0 to 1.5 eV": 1.52}, "shares_at_the_fermi_level_percent": {"Ti 3d": 61, "Pt 5d": 14, "Mn 3d": 9, "the rest": 16}, "states_at_the_fermi_level_per_eV_per_atom_of_its_element": {"Ti 3d": 0.73, "Mn 3d": 0.22, "Pt 5d": 0.35}}, "structure": {"cell": {"a": 3.076, "c": 6.031}, "sites": [["Ti", "2g", 0, 0, 0.232], ["Mn", "1c", 0.5, 0.5, 0], ["Pt", "1d", 0.5, 0.5, 0.5]], "relaxed_in": "r²SCAN", "starting_structure": "a calculated one from the Open Quantum Materials Database"}, "ground_state": {"method": "r²SCAN", "program": "our DFT code", "energy_above_hull_meV_per_atom": 21, "magnetic_order": "none"}, "notes_on_the_results": {"notes": ["Within 1.5 eV of the Fermi level the density of states, per eV and atom and averaged over about 0.1 eV, is highest (2.35) at +1.20 eV. Within 1.5 eV of the Fermi level it is lowest (0.25) at −0.50 eV.", "The remaining notes are on the crystal's structure and ground state.", "Learned potentials relaxed some other structures of this formula and put them higher, and DFT didn't calculate them, so one may still be lower."]}, "run_times": {"this_property": ["Our DFT code, r²SCAN single point with density of states (4 atoms, 864 k-points, 4,851-point k-mesh for the density of states): 22 s on 4 vCPUs (AMD EPYC)."]}}